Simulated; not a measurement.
{"formula": "NbCr2", "space_group": "Fd-3m", "property": "the elastic constants, and the bulk, shear and Young's moduli", "method": {"name": "small strains, starting from the crystal as relaxed in r²SCAN", "program": "our DFT code", "run_in": "r²SCAN", "as_run": ["Our DFT code strained the relaxed crystal, in r²SCAN."], "in_general": "The cell is strained slightly along each independent direction, its atoms are relaxed, and the elastic constants are read from the stresses, in the ground state's own method and magnetic order. The moduli are Hill's means for a dense polycrystal at 0 K. They say how a perfect crystal gives at first, and nothing of when it yields or breaks. Our DFT code, VASP or ABINIT gives the forces and stresses, and our own scripts fit the constants to them. Outside our DFT code they also relax the atoms, and they correct VASP's stress for its cutoff."}, "notes": ["Our DFT code strained the relaxed crystal, in r²SCAN."], "values": {"bulk_modulus_in_GPa": 243, "shear_modulus_in_GPa": 63, "Young's_modulus_in_GPa": 175}, "structure": {"origin_choice": 2, "cell": {"a": 6.914}, "sites": [["Nb", "8a", 0.125, 0.125, 0.125], ["Cr", "16d", 0.5, 0.5, 0.5]], "relaxed_in": "r²SCAN", "starting_structure": "a measured one from the Crystallography Open Database"}, "notes_on_the_results": {"notes": ["Elastic constants in GPa (atoms relaxed under strains of about 2%): C₁₁ = 311, C₁₂ = 210, C₄₄ = 73.9.", "A polycrystal, by Hill's mean: bulk modulus 243 GPa, shear modulus 63.5 GPa, Young's modulus 175 GPa, Poisson's ratio 0.38."]}, "run_times": {"this_calculation": ["Our DFT code, r²SCAN relaxation in a fixed cell for the elastic constants, 2 runs (6 atoms, 14×14×14 k-mesh, 3 steps): 24 to 36 s each on 16 vCPUs."]}}